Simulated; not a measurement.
{"formula": "LiTlO2", "space_group": "I4_1/amd", "property": "refractive index and optical absorption", "method": {"name": "r²SCAN by independent particles, moved to HSE06's gap, without excitons, local fields, phonons or spin–orbit coupling", "program": "dft", "known_error": "In our tests on 54 crystals with direct gaps over 1.2 eV, it missed the refractive index measured below the gap by 3% on average, while Abbe numbers were about a quarter too high, and absorption near the edge was often only half the measured."}, "notes": ["If p, d or f levels of Tl form a band edge, spin–orbit coupling mixes them, which can shrink the spread between polarisations.", "The onsets share the error of HSE06's gap. In our tests on 150 semiconductors to which it gave 1 to 4 eV, HSE06 missed the measured gap by 0.3 eV on average, and was up to about 1 eV too narrow in ionic ones.", "The remaining notes are on the crystal's structure and ground state.", "A real form can lie above another if it is made at high pressure or temperature. DFT can also misrank two forms, as r²SCAN puts rutile above anatase, and hcp Co above bcc."], "values": {"refractive_index_at_long_wavelengths": 2.32, "electronic_permittivity": 5.38, "refractive_index_at_589_nm": 2.52, "refractive_index_at_589_nm_by_polarisation": {"across c": 2.54, "along c": 2.5}, "birefringence_at_long_wavelengths": 0.022, "birefringence_at_589_nm": 0.044, "abbe_number": null, "onset_of_direct_absorption_at_1_per_μm_eV": 2.53, "onset_above_band_gap_eV": 1.29, "onset_of_direct_absorption_at_10_per_μm_eV": 2.83, "direct_absorption_at_589_nm_per_μm": 0, "efficiency_of_an_ideal_solar_cell_0.5_μm_thick_by_direct_absorption_percent": 4.7}, "structure": {"origin_choice": 2, "cell": {"a": 4.566, "c": 9.166}, "sites": [["Li", "4a", 0, 0.75, 0.125], ["Tl", "4b", 0, 0.25, 0.375], ["O", "8e", 0, 0.25, 0.1301]], "relaxed_in": "r²SCAN", "starting_structure": "a calculated one from the Materials Project"}, "ground_state": {"method": "r²SCAN", "program": "dft", "energy_above_hull_meV_per_atom": 41, "magnetic_order": "none"}, "notes_on_the_results": {"notes": ["Every transition is moved up by 0.78 eV, which makes the least direct gap 2.52 eV, as in HSE06. The band gap in HSE06 is 1.24 eV, and without phonons nothing is absorbed between the two.", "The transition across r²SCAN's least direct gap, at Γ, is allowed: its Kane energy 2|p|²/m is 2.60 eV, as a mean over polarisations (3.9 across c and 0.00 along c). That is summed over the 2 transitions within about 0.03 eV of the lowest. Another strong transition lies only 0.13 eV higher, and isn't counted.", "Some polarisation reaches 1 per μm at 2.52 eV, and at 2.63 eV all of them do, a spread of 0.11 eV. By axis, it is first reached at 2.52 eV across c and 2.63 eV along c.", "Up to 10 eV, the mean ε₂, smoothed, has peaks of 7.6 at 5.7 eV and 4.2 at 8.3 eV.", "The mean index rises by 0.3404 from 656 to 486 nm, for an Abbe number of 4.5, which doesn't count, since the crystal absorbs at or near those wavelengths.", "Sunlight (AM1.5G) offers 38.0 mA/cm² above the band gap of 1.24 eV, of which a film 500 nm thick on a mirror, with no reflection at its front, absorbs 5.8 by direct transitions. With only the radiative loss of a perfect absorber with that gap, a film's efficiency would be 4.7%. With so indirect a gap a real film also absorbs with a phonon's help, as silicon does, and could be far more efficient.", "The remaining notes are on the crystal's structure and ground state.", "The crystal lies 41 meV per atom above another structure of this formula, one from our own calculations in space group P4/nmm.", "At its size, the gap in r²SCAN is typically 20 to 40% too narrow, by our tests, and can be under half the real one."]}, "run_times": {"this_property": ["HSE06 single point with band energies (8 atoms, 147 k-points, bands at 5 k-points): 14 s on 16 vCPUs (AMD EPYC).", "r²SCAN single point with independent-particle optics, 2 runs (8 atoms, 400 k-points): 9 s (1 k-point for the optics, 12 empty bands) and 64 s (23 empty bands) on 4 vCPUs (AMD EPYC).", "Together these used 8.6 vCPU-minutes."]}}